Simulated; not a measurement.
{"formula": "Sr2Rh2Ir", "space_group": "Immm", "property": "Bader charges", "method": {"name": "r²SCAN, with Bader's analysis of the density", "program": "our DFT code", "known_error": "In our tests on over 100 crystals, our DFT code's and VASP's mean charges of an element differed by 0.01 e in the median, and by about 0.3 e at most, in perchlorates, where our DFT code's match a calculation with all the electrons."}, "notes": ["A Bader charge is not an oxidation state: in a salt it's usually smaller, and in an alloy it also counts how the atoms share the space.", "Our own script averages the atoms' charges, and gives any maximum of the density on a bond between two like atoms of a non-metal or metalloid to those atoms.", "Electrons between the atoms, as in an electride, count as an atom's unless the density has a maximum there.", "The values leave out spin–orbit coupling.", "The remaining notes are on the crystal's structure and ground state.", "The magnetic orders were compared without spin–orbit coupling, which is strong on Rh, and can change which is lowest.", "r²SCAN can give a metal moments that are too large, or that the real one lacks, and can choose the wrong order."], "caution": "The crystal's structure or ground state is in some doubt; see the notes after the results.", "values": {"mean_charges_e": {"Sr": 1.32, "Rh": -0.8, "Ir": -1.02}, "mean_basin_volumes_Å3": {"Sr": 18.7, "Rh": 23.4, "Ir": 27.9}}, "structure": {"cell": {"a": 4.506, "b": 5.189, "c": 9.582}, "sites": [["Sr", "4i", 0, 0, 0.3039], ["Rh", "4g", 0, 0.2569, 0], ["Ir", "2b", 0, 0.5, 0.5]], "relaxed_in": "r²SCAN", "starting_structure": "a calculated one from the Alexandria database"}, "ground_state": {"method": "r²SCAN", "program": "our DFT code", "energy_above_hull_meV_per_atom": 37, "magnetic_order": "antiferromagnetic", "kind_of_order_is_decided_in_this_method": false}, "notes_on_the_results": {"notes": ["The remaining notes are on the crystal's structure and ground state.", "The magnetic order is undecided, since the lowest states are too close to rank with confidence."]}, "run_times": {"this_property": ["Our DFT code, r²SCAN single point with Bader charges (10 atoms, 392 k-points, spin-polarised): 37 s on 16 vCPUs (Intel Xeon)."]}}